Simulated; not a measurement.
{"formula": "CuAu", "space_group": "Imma", "property": "orbital make-up of the electronic states", "method": {"name": "r²SCAN, with Löwdin's projections of the states", "program": "our DFT code", "known_error": "In our tests on 61 crystals, our DFT code and VASP agreed within 0.05 eV on a centre and 1 point on a share nine times in ten, but another choice of orbitals often changes a share by 10 to 60% of itself, and typically moves a centre by 0.1 eV, or by 0.3 for an early metal's d and 0.7 for a metal's p."}, "notes": ["Our DFT code projects the states on free atoms' orbitals, made orthogonal by Löwdin's method, and our own script averages over energy, so counts and shares are approximate.", "A shell's centre is the mean energy of the middle 80% of its filled states, over all its element's atoms, and its marks are the means around their 10% and 90% points. Its count includes its share of the bonds, so a formally empty shell has one too.", "Energies are from the Fermi level, and states are counted down to −12 eV. A shell may have gaps between its marks, so its centre is a mean and needn't be a level. Weight in a distant band can pull a mark far out, and the centre too.", "Densities of states are of both spins, and are converged to about 5%, except beside narrow peaks and in dips. Those at the Fermi level are averaged over about 0.1 eV, so beside a steep edge they take in its tail.", "These states are calculated without spin–orbit coupling, which would split Au 5d."], "caution": "Some of these results are doubtful; see the notes after them.", "structure": {"cell": {"a": 3.62, "b": 4, "c": 40.198}, "sites": [["Cu", "4e", 0, 0.25, 0.0249], ["Cu", "4e", 0, 0.25, 0.1247], ["Cu", "4e", 0, 0.25, 0.2266], ["Cu", "4e", 0, 0.25, 0.8252], ["Cu", "4e", 0, 0.25, 0.9251], ["Au", "4e", 0, 0.25, 0.3255], ["Au", "4e", 0, 0.25, 0.4253], ["Au", "4e", 0, 0.25, 0.5249], ["Au", "4e", 0, 0.25, 0.6246], ["Au", "4e", 0, 0.25, 0.7237]], "relaxed_in": "r²SCAN", "starting_structure": "a calculated one from the Materials Project"}, "values": {"filled_shells": {"Cu 3d": {"electrons_per_atom": 9.8, "centre_eV": -2.53, "lower_mark_eV": -4.4, "upper_mark_eV": -1.7}, "Au 5d": {"electrons_per_atom": 9.7, "centre_eV": -4.9, "lower_mark_eV": -6.6, "upper_mark_eV": -2.4}}, "states_at_the_fermi_level_per_eV_per_atom": 0.26, "mean_states_per_eV_per_atom_in_ranges_from_the_fermi_level": {"−1.5 to 0 eV": 0.31, "−0.3 to 0 eV": 0.24, "0 to 0.3 eV": 0.27, "0 to 1.5 eV": 0.26}, "shares_at_the_fermi_level_percent": {"Cu 3d": 18, "Au 5d": 15, "the rest": 67}, "states_at_the_fermi_level_per_eV_per_atom_of_its_element": {"Cu 3d": 0.094, "Au 5d": 0.078}}, "ground_state": {"method": "r²SCAN", "program": "our DFT code", "energy_above_hull_meV_per_atom": 0, "magnetic_order": "none"}, "notes_on_the_results": {"notes": ["Within 1.5 eV of the Fermi level the density of states, per eV and atom and averaged over about 0.1 eV, is highest (0.66) at the lower end of that range. Within 1.5 eV of the Fermi level it is lowest (0.24) at +1.35 eV.", "The rest of the states lies in shells that aren't named, such as most elements' outer s, or in no orbital, as between the atoms. At the Fermi level it is so large that the named shells are a poor description. Most metals' empty p shells aren't projected on, so their neighbours' counts and shares take in part of that weight."]}, "run_times": {"this_property": ["Our DFT code, r²SCAN single point with density of states (20 atoms, 10×10×10 k-mesh, 18×18×18 k-mesh for the density of states): 5.1 min on 16 vCPUs (AMD EPYC)."]}}